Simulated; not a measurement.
{"subject": "Segregation of H to the coincidence interface of Cu(111) with N-terminated wurtzite AlN(000-1)", "series": ["Guests at the coincidence interface of Cu(111) with N-terminated wurtzite AlN(000-1), in which the guest changes", "H at the interfaces of Cu (fcc), in which the other material or the faces that meet changes"], "method": "Plane-wave PAW r²SCAN, at a cutoff of 510 eV, with no spin–orbit coupling, zero-point energy or entropy. The periodic cell has 160 sites and one guest for every 0.72 nm² of the interface, 9.1 Å from its images. Its size is fixed, and its second interface, whose atoms are held, is 14.5 Å away across the Cu. The learned potential PET-MAD proposed forms at the interface from 66 starts. r²SCAN relaxed 7 of those forms, mostly the likeliest to be lowest. The perfect crystal, in a cell of 108 sites, was searched likewise. The starts had the guest both on sites and in holes, and an atom that it replaces goes to the perfect crystal. A guest beside a vacancy wasn't tried, and a large one may lie lower there. Nor was it tried on the sites of the AlN or inside that, where it may lie lower. Relaxations ran to 0.015 eV/Å, looser than the program's default, on 6 k-points with a Gaussian smearing of 0.25 eV. Each energy is a single point on 34 k-points, at a smearing of 0.15 eV, with a search for lower electronic states, extrapolated to no smearing. In those the program solves a few k-points and interpolates to the rest, which isn't its default, and the search's trials take a coarser mesh. The other cells' meshes are about as dense. The other methods are such single points on r²SCAN's lowest structures, scaled to their own volume of Cu: PBEsol (480 eV, lengths × 0.9964) and RPBE (480 eV, lengths × 1.0269). Neighbours are an element's atoms up to 1.25 times as far as its nearest. A segregation energy is a form's energy less that of the guest's lowest form in the perfect crystal, so a negative one means that the interface binds it. Whether the guest would dissolve or precipitate isn't tested.", "known_errors": "In our tests on 6 cases at interfaces, twice the area moved the lowest segregation energy by 0.04 eV on average (8% of the mean size, and at most 0.11 eV), and the change in the work of separation by 0.07 eV on average (8% of the mean size, and at most 0.18 eV). Harder searches on other potentials found a form over 0.05 eV lower, in the bulk or at the interface, in none of 20 random cases, and on the faces in 4 of 20. None of those tests had a compound wire or SiO2. ", "lab_check": "Too few measurements could be compared to pass or fail our segregation energies at interfaces. Against the only one, a loosely measured enthalpy at Al's interface with Al₂O₃, r²SCAN bound the guest too weakly, by 57% of the measured size.", "clean_interface": {"method": "r²SCAN", "surface_cells_of_wire_and_partner": [13, 9], "angle_between_their_shortest_lattice_vectors_deg": 13.9, "wire_strain_percent": 0, "partner_principal_strains_percent": [-2.2, -2.2], "wire_thickness_A": 14.5, "partner_thickness_A": 10.3, "wire_atoms_in_a_full_layer": 13, "wire_atoms_added_at_the_interface": -3, "wires_outer_layers": [{"atoms": 10, "spacing_from_the_partners_first_layer_A": 1.85}], "pairs_across_the_interface": {"Cu-Al": {"shortest_A": 2.76, "within_3.04_A": {"pairs_per_nm2": 25.0, "mean_A": 2.9}}, "Cu-N": {"shortest_A": 1.92, "within_2.44_A": {"pairs_per_nm2": 16.7, "mean_A": 2.06}}}, "work_of_separation_J_m2": 4.02, "parted_face": "The faces keep the interface's own arrangement or number of atoms, so they aren't both perfect.", "work_of_adhesion_against_a_perfect_face_J_m2": 3.29, "work_of_parting_one_layer_within_the_wire_J_m2": 3.4, "found_by": "learned potentials' searches over translations and the number of the wire's atoms, with the lowest forms relaxed in r²SCAN. The orientation and termination were chosen, and the interface was kept sharp."}, "in_the_perfect_crystal": [{"form": "interstitial", "r²SCAN": {"nearest_site_of_the_clean_cell_A": 1.79, "guest_to_neighbours_A": {"Cu": [1.83, 1.83, 1.83, 1.83, 1.83, 1.83]}, "guest_Voronoi_volume_A3": 6.1, "largest_move_of_the_host_A": 0.04, "guest_Bader_charge_e": -0.28}}, {"form": "interstitial", "r²SCAN": {"nearest_site_of_the_clean_cell_A": 1.55, "guest_to_neighbours_A": {"Cu": [1.64, 1.64, 1.64, 1.64]}, "guest_Voronoi_volume_A3": 7.0, "largest_move_of_the_host_A": 0.09, "guest_Bader_charge_e": -0.3, "above_the_lowest_eV": 0.21}}], "at_the_interface": [{"form": "in place of Cu, on the plane (the roomiest site)", "such_places_per_nm2": 4.17, "r²SCAN": {"site_without_the_guest": {"neighbours": "1 N at a mean 1.92 Å and 7 Cu at a mean 2.64 Å", "Voronoi_volume_A3": 14.1}, "guest_off_that_site_A": 0.92, "guest_to_neighbours_A": {"N": [1.02]}, "guest_Voronoi_volume_A3": 14.3, "largest_move_of_the_host_A": 0.23, "guest_Bader_charge_e": 0.35, "segregation_energy_eV": -1.05}}, {"form": "in place of Cu, on the plane", "such_places_per_nm2": 4.17, "r²SCAN": {"site_without_the_guest": {"neighbours": "1 N at a mean 1.93 Å and 8 Cu at a mean 2.63 Å", "Voronoi_volume_A3": 13.0}, "guest_off_that_site_A": 0.95, "guest_to_neighbours_A": {"N": [1.02]}, "guest_Voronoi_volume_A3": 13.1, "largest_move_of_the_host_A": 0.15, "guest_Bader_charge_e": 0.35, "segregation_energy_eV": -0.88}}, {"form": "in place of Cu, on the plane", "such_places_per_nm2": 4.17, "r²SCAN": {"site_without_the_guest": {"neighbours": "1 N at a mean 1.98 Å and 7 Cu at a mean 2.54 Å", "Voronoi_volume_A3": 12.8}, "guest_off_that_site_A": 1.14, "guest_to_neighbours_A": {"N": [1.03]}, "guest_Voronoi_volume_A3": 12.7, "largest_move_of_the_host_A": 0.3, "guest_Bader_charge_e": 0.34, "segregation_energy_eV": -0.83}}, {"form": "near a site of Cu, whose atom it has pushed into a hole, on the plane", "such_places_per_nm2": 4.17, "r²SCAN": {"site_without_the_guest": {"neighbours": "1 N at a mean 1.92 Å and 7 Cu at a mean 2.64 Å", "Voronoi_volume_A3": 14.1}, "guest_off_that_site_A": 0.96, "guest_to_neighbours_A": {"N": [1.03]}, "guest_Voronoi_volume_A3": 12.4, "largest_move_of_the_host_but_for_the_pushed_atom_A": 0.93, "guest_Bader_charge_e": 0.34, "segregation_energy_eV": -0.8}}, {"form": "interstitial, on the plane", "such_places_per_nm2": 4.17, "r²SCAN": {"nearest_site_of_the_clean_cell_A": 0.96, "guest_to_neighbours_A": {"N": [1.04]}, "guest_Voronoi_volume_A3": 9.1, "largest_move_of_the_host_A": 0.49, "guest_Bader_charge_e": 0.31, "segregation_energy_eV": -0.48}}, {"form": "interstitial, 2.0 Å from the plane", "such_places_per_nm2": 4.17, "r²SCAN": {"nearest_site_of_the_clean_cell_A": 1.64, "guest_to_neighbours_A": {"Cu": [1.71, 1.71, 1.73, 1.84]}, "guest_Voronoi_volume_A3": 8.6, "largest_move_of_the_host_A": 0.12, "guest_Bader_charge_e": -0.26, "segregation_energy_eV": -0.3}}, {"form": "in place of Cu, 2.5 Å from the plane (the tightest site)", "such_places_per_nm2": 1.39, "r²SCAN": {"site_without_the_guest": {"neighbours": "12 Cu at a mean 2.52 Å", "Voronoi_volume_A3": 11.3}, "guest_off_that_site_A": 1.32, "guest_to_neighbours_A": {"Cu": [1.58, 1.72, 1.73]}, "guest_Voronoi_volume_A3": 11.3, "largest_move_of_the_host_A": 0.95, "guest_Bader_charge_e": -0.28, "segregation_energy_eV": 0.72}}], "lowest_form": {"segregation_energy_eV": {"r²SCAN": -1.05, "RPBE": -1.21}, "agreement": "The methods agree on the sign. In r²SCAN and RPBE the interface binds the guest. They span 0.16 eV, or 13% of the largest."}, "cohesion": {"method": "The cell is parted between its two materials by 13 Å of vacuum, with a dipole correction, and relaxed. The change in the work of separation is the guest's energy on the faces less that in its lowest form at the interface (Rice and Wang's measure), so a positive one strengthens it and a negative one embrittles it. This is ideal brittle parting, with no plasticity, and it matters only as far as the guest gathers there. r²SCAN relaxed 5 of the potential's forms on the faces. Some places that would also draw an added Cu atom out of the perfect crystal aren't counted for an added guest. The two materials stay joined at the cell's second interface.", "lab_check": "This sort missed its lab check, of the sign of a guest's effect on adhesion. With the guest in the lowest form that counted on either face, r²SCAN (in some cases r²SCAN+rVV10) had the right sign in 12 of 13 cases where it lowers a measured adhesion, and in 6 of 11 where it raises one (3 of 11 before we found values on oxides' faces unsound, and stopped counting them). With the guest kept on the wire's face those were 9 of 13 and 9 of 11. Most of the measurements are loose, and a bare face can be far more reactive than a real one.", "doubts": ["Some of these results are doubtful; see the notes after them."], "with_the_guest_on_the_face_of_the_wire": {"form": "1.0 Å beneath the outermost plane of the face of Cu, though open to the vacuum, with one Cu site left empty 2.1 Å away", "r²SCAN": {"site_without_the_guest": {"neighbours": "7 Cu at a mean 2.54 Å"}, "guest_off_that_site_A": 2.11, "guest_to_neighbours_A": {"Cu": [1.71, 1.71, 1.71]}, "largest_move_of_the_host_A": 0.57, "guest_Bader_charge_e": -0.31, "change_in_work_function_eV": -0.03, "segregation_energy_eV": -0.71}, "change_in_work_of_separation_eV_per_guest": {"r²SCAN": 0.34, "RPBE": 0.59}}, "with_the_guest_on_the_face_of_the_other_material": {"form": "added, 1.0 Å beyond the outermost plane of the face of AlN", "r²SCAN": {"guest_to_neighbours_A": {"N": [1.02]}, "largest_move_of_the_host_A": 0.23, "guest_Bader_charge_e": 0.38, "change_in_work_function_eV": -0.3}}, "notes_on_the_results": {"doubts": ["Relaxed again without the guest, the host of the form on the Cu ends in another form, 0.58 eV below the clean parted cell in r²SCAN. The guest's energies there count from that host. If it takes that form only once the guest has gone, they're too high by as much.", "In r²SCAN, PBEsol and RPBE, on the faces, the cell without the guest is magnetic, and the guest can change its moments.", "The clean Cu parts more easily within itself, so this isn't where the joint would break, and its own atoms may also gain by staying on the other face.", "So its faces are metastable, and the value of a guest that disturbs them is unsure by up to about 1.5 eV."]}}, "structure": {"about": "The lowest form at the interface, relaxed in r²SCAN, in Å, from the guest outwards. The interface is normal to z.", "cell": [[8.849, 2.19, 0.0], [-6.321, 6.569, 0.0], [0.0, 0.0, 24.717]], "atoms": "H 0.00 0.00 0.00; N 0.00 0.01 1.02; Al 0.42 -1.72 1.56; Al 1.30 1.23 1.57; Al -1.70 0.52 1.59; Cu 0.13 2.75 -0.86; Cu -0.04 1.00 -2.77; Cu -2.75 -0.66 -0.90; N 0.84 2.91 0.96; N -0.86 -2.89 1.00; N -2.94 -0.70 1.01; N 2.11 -2.16 1.02; Cu -1.13 -2.86 -0.90; N 2.97 0.77 0.94; N -2.12 2.21 1.04; Cu 2.46 -2.07 -0.88; Cu -1.27 -1.25 -2.81; Cu 1.24 -1.23 -2.85; Cu -2.35 2.27 -0.88; Cu 2.53 2.42 -0.78; Cu 3.61 0.27 -0.87; Al -2.54 -2.40 1.57; Al 3.37 -0.94 1.58; Al -0.85 3.42 1.59; N 0.42 -1.68 3.48; N 1.27 1.23 3.47; Cu 2.46 0.96 -2.87; N -1.68 0.51 3.49; Cu -2.53 0.89 -2.86; Al 0.00 0.01 4.09; Cu -1.24 3.18 -2.86; Cu 1.31 3.18 -2.88; Cu 0.07 -3.43 -2.89; Al -4.62 -0.19 1.54; Cu 3.75 -1.25 -2.87; Cu -0.01 -0.49 -4.88; Al -3.80 2.70 1.58; N 3.37 -0.95 3.49; N -2.54 -2.41 3.49; N -0.84 3.42 3.50; Cu -3.84 -1.31 -2.90; Al -0.85 -2.90 4.08; Al 2.10 -2.17 4.08; Al -2.95 -0.71 4.08; Al 0.84 2.93 4.09; Al 2.96 0.76 4.09; Al -2.11 2.21 4.09; Cu 1.24 1.69 -4.92; Cu -1.28 1.68 -4.92; N 5.06 -1.44 1.05; N -5.09 1.50 0.95; Cu 5.10 -1.70 -0.87; Cu 2.52 -0.50 -4.93; Cu -2.54 -0.53 -4.93; Cu -5.02 2.28 -0.87; Cu -3.76 3.09 -2.87; Cu -1.25 -2.70 -4.93; Cu 1.28 -2.69 -4.94; N -4.64 -0.21 3.46; N -3.80 2.69 3.49; Cu -5.03 0.89 -2.85; N 0.00 0.01 6.00; Cu 0.01 3.87 -4.94; Cu 3.78 1.67 -4.94; Cu -3.80 1.67 -4.93; Al 5.05 -1.44 4.09; Al -5.07 1.48 4.08; N -0.85 -2.90 5.99; N -2.95 -0.71 5.99; N 2.10 -2.17 6.00; N 2.95 0.75 5.99; N 0.84 2.93 5.99; N -2.11 2.21 6.00; Cu 3.80 -2.70 -4.94; Al 0.42 -1.69 6.59; Al -1.68 0.50 6.59; Al 1.27 1.23 6.60; Cu -1.26 0.23 -6.98; Cu 6.36 -1.23 -2.89; Cu 1.26 0.23 -6.98; Cu 5.05 -0.53 -4.96; Al -6.78 1.97 1.55; Cu 0.00 -1.95 -6.99; Cu -0.01 2.42 -6.99; Al -2.53 -2.41 6.59; Al 3.37 -0.95 6.60; Al -0.84 3.42 6.60; Cu 2.53 -1.95 -7.00; Cu -2.52 -1.96 -7.00; Cu 2.52 2.42 -6.99; Cu -2.53 2.41 -6.99; N -6.75 1.96 3.47; Cu -3.79 0.23 -7.00; Cu 3.79 0.23 -7.00; N 5.05 -1.44 6.00; N -5.06 1.48 5.99; Al -4.64 -0.22 6.60; Al -3.80 2.69 6.60; Cu -6.31 1.68 -4.94; Cu -1.27 -4.14 -7.00; N 0.41 -1.70 8.50; N -1.68 0.50 8.50; N 1.26 1.23 8.51; Cu 5.06 -1.96 -7.01; Cu -5.06 2.43 -6.99; Cu 0.00 0.96 -9.06; Al 0.01 0.00 9.15; N -2.53 -2.41 8.50; N 3.36 -0.96 8.52; N -0.84 3.43 8.52; Cu 1.26 -1.22 -9.06; Cu -1.26 -1.22 -9.09; Cu 2.52 0.97 -9.05; Cu -2.52 0.96 -9.06; Al 2.09 -2.19 9.14; Al -2.09 2.20 9.14; Al -2.95 -0.70 9.15; Al -0.86 -2.91 9.15; Al -6.75 1.96 6.60; Al 2.94 0.75 9.16; Al 0.85 2.94 9.16; Cu -1.26 3.15 -9.05; Cu 1.26 3.15 -9.05; Cu -0.01 -3.41 -9.06; N -4.64 -0.23 8.51; N -3.79 2.68 8.52; Cu 3.79 -1.22 -9.05; Cu -3.79 -1.22 -9.07; Cu 2.52 -3.41 -9.05; Cu -5.06 0.97 -9.05; Al 5.05 -1.43 9.14; Al -5.06 1.46 9.16; N -6.74 1.96 8.51; Cu 6.32 -1.22 -9.07; Cu 0.00 -0.47 -11.16; Cu -1.26 1.70 -11.11; Cu 1.27 1.71 -11.12; Cu 2.53 -0.47 -11.10; Cu -2.54 -0.49 -11.16; Cu 1.26 -2.67 -11.11; Cu -1.29 0.26 11.44; Cu -1.25 -2.67 -11.16; Cu 1.28 0.26 11.48; Cu 0.02 -1.92 11.44; Cu 0.01 3.89 -11.10; Cu -0.02 2.43 11.54; Cu -3.81 1.70 -11.10; Cu 3.79 1.71 -11.12; Cu -2.52 -1.95 11.44; Cu 2.53 2.45 11.47; Cu 3.79 -2.67 -11.07; Cu 2.54 -1.92 11.60; Cu -3.81 0.27 11.48; Cu -2.54 2.45 11.60; Cu 3.81 0.25 11.54; Cu 5.07 -0.48 -11.11; Cu -1.27 -4.14 11.48; Cu 5.06 -1.95 11.60; Cu -5.06 2.47 11.54; Cu -6.32 1.70 -11.12"}, "notes_on_the_results": {"doubts": ["In PBEsol, at the interface, there's no value. Another form or spin state lies over 0.05 eV below r²SCAN's lowest there, in that method."]}, "run_times": ["relaxations with the learned potential PET-MAD, which propose the guest's sites, 4 runs (108 to 160 atoms): 102 to 805 s each on 16 vCPUs (AMD EPYC).", "r²SCAN relaxation, 16 runs (108 to 161 atoms): 88 to 984 s each on 8 vCPUs (AMD EPYC, Intel Xeon).", "r²SCAN single point, with a search for lower electronic states, in the DFT code, 2 runs (108 to 160 atoms): 36 to 134 s each on one H200.", "r²SCAN single point, with a search for lower electronic states, in the DFT code, 10 runs (109 to 161 atoms): 390 to 1,689 s each on 16 vCPUs (AMD EPYC, Intel Xeon).", "PBEsol stresses of the perfect crystal, for its lattice, in the DFT code (1 atoms): 4 s on 16 vCPUs (AMD EPYC).", "PBEsol single point, with a search for lower electronic states, in the DFT code, 4 runs (108 to 160 atoms): 22 to 120 s each on one H200.", "RPBE stresses of the perfect crystal, for its lattice, in the DFT code (1 atoms): 5 s on 16 vCPUs (AMD EPYC).", "RPBE single point, with a search for lower electronic states, in the DFT code, 3 runs (109 to 160 atoms): 28 to 138 s each on one H200.", "RPBE single point, with a search for lower electronic states, in the DFT code, 6 runs (108 to 161 atoms): 30 to 122 s each on one H100.", "PBEsol single point, with a search for lower electronic states, in the DFT code (160 atoms): 623 s on 16 vCPUs (Intel Xeon).", "RPBE single point, with a search for lower electronic states, in the DFT code (160 atoms): 478 s on 16 vCPUs (Intel Xeon).", "r²SCAN relaxation (160 atoms): 32 s on one H200.", "r²SCAN relaxation, 7 runs (160 to 161 atoms): 25 to 69 s each on one H100.", "r²SCAN relaxation, 2 runs (160 atoms): 1,906 to 2,540 s each on 16 vCPUs (Intel Xeon).", "r²SCAN single point, with a search for lower electronic states, in the DFT code, 5 runs (160 to 161 atoms): 124 to 141 s each on one H100.", "PBEsol single point, with a search for lower electronic states, in the DFT code, 5 runs (160 to 161 atoms): 90 to 122 s each on one H100."]}